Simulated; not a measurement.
{"formula": "TiFe14Ge", "space_group": "Cmmm", "property": "Bader charges", "method": {"name": "r²SCAN, with Bader's analysis of the density", "program": "our DFT code", "known_error": "In our tests on over 100 crystals, our DFT code's and VASP's mean charges of an element differed by 0.01 e in the median, and by about 0.3 e at most, in perchlorates, where our DFT code's match a calculation with all the electrons."}, "notes": ["Sites are numbered by element in the order of the structure's list, and are given only where an element's atoms differ by 0.05 e or more.", "A Bader charge is not an oxidation state: in a salt it's usually smaller, and in an alloy it also counts how the atoms share the space.", "Our own script averages the atoms' charges, and gives any maximum of the density on a bond between two like atoms of a non-metal or metalloid to those atoms.", "Electrons between the atoms, as in an electride, count as an atom's unless the density has a maximum there.", "The remaining notes are on the crystal's structure and ground state.", "r²SCAN puts the magnetic metals Cr, Fe and Co too low in energy beside many of their compounds, so one that has been made can seem unstable, most of all where that element is among its competing phases.", "r²SCAN can give a metal moments that are too large, or that the real one lacks, and can choose the wrong order."], "structure": {"cell": {"a": 5.793, "b": 8.152, "c": 8.151}, "sites": [["Ti", "2a", 0, 0, 0], ["Fe", "2c", 0.5, 0, 0.5], ["Fe", "2d", 0, 0, 0.5], ["Fe", "4e", 0.25, 0.25, 0], ["Fe", "4f", 0.25, 0.25, 0.5], ["Fe", "8n", 0, 0.2513, 0.2507], ["Fe", "8o", 0.2488, 0, 0.2576], ["Ge", "2b", 0.5, 0, 0]], "relaxed_in": "r²SCAN", "starting_structure": "a calculated one from the Alexandria database"}, "values": {"mean_charges_e": {"Ti": 1.22, "Fe": -0.05, "Ge": -0.58}, "charges_of_unlike_sites_e": {"Fe1": 0.02, "Fe2": -0.01, "Fe3": -0.19, "Fe4": 0.03, "Fe5": 0.0, "Fe6": -0.08}, "mean_basin_volumes_Å3": {"Ti": 9.4, "Fe": 12.0, "Ge": 15.4}}, "ground_state": {"method": "r²SCAN", "program": "our DFT code", "energy_above_hull_meV_per_atom": 31, "magnetic_order": "ferrimagnetic"}, "run_times": {"this_property": ["Our DFT code, r²SCAN single point with Bader charges (16 atoms, 1,024 k-points, spin-polarised): 2.3 min on 16 vCPUs (AMD EPYC)."]}}